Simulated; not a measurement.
{"formula": "CO2", "space_group": "Pa-3", "property": "spin–orbit splittings at the band edges", "method": {"name": "r²SCAN with spin–orbit coupling", "program": "dft", "known_error": "In our tests on 11 semiconductors with no atom heavier than tellurium, r²SCAN's split-off energies were typically 5% under the measured ones (in Carrier and Wei, arXiv:cond-mat/0403409), while its gaps are usually too narrow, and its spin splittings have had only one test against measurement (Sakano et al., arXiv:1205.3005)."}, "notes": ["The bands, and so the gap, were made self-consistent with spin–orbit coupling, with no atom moved.", "The crystal has an inversion, which with time reversal keeps every level twofold, so no band's spins are split.", "The remaining notes are on the crystal's structure and ground state.", "In a crystal of molecules, the gap in r²SCAN+rVV10 was typically 35 to 45% narrower than by G₀W₀ in our tests."], "values": {"r²SCAN_gap_without_the_coupling_eV": 7.59, "r²SCAN_gap_with_the_coupling_eV": 7.59, "valence_top_at": "Γ", "conduction_bottom_at": "Γ", "valence_spin_splitting_meV": 0, "valence_spin_splitting_coefficient_α_eV_Å": 0, "conduction_spin_splitting_meV": 0, "conduction_spin_splitting_coefficient_α_eV_Å": 0}, "structure": {"cell": {"a": 5.442}, "sites": [["C", "4a", 0, 0, 0], ["O", "8c", 0.1231, 0.1231, 0.1231]], "relaxed_in": "r²SCAN+rVV10", "starting_structure": "a measured one from the Crystallography Open Database"}, "ground_state": {"method": "r²SCAN+rVV10", "program": "dft", "energy_above_hull_meV_per_atom": 0, "magnetic_order": "none"}, "notes_on_the_results": {"notes": ["Without the coupling, neither edge is a threefold level that lies clear of the other bands, so no split-off energy is given.", "The remaining notes are on the crystal's structure and ground state.", "Its volume ends 9% smaller than in the measured structure from which it began. The calculation leaves out thermal and zero-point expansion."]}, "run_times": {"this_property": ["r²SCAN single point, 2 runs (12 atoms): 4 s (54 k-points) and 5 s (250 k-points) on 4 vCPUs (Intel Xeon).", "r²SCAN single point with band energies, 2 runs (12 atoms, 54 k-points): 3 s (bands at 2 k-points) and 5 s (bands at 35 k-points) on 4 vCPUs (Intel Xeon).", "r²SCAN+SOC single point with band energies (12 atoms, 54 k-points, with a search for the band edges over many further k-points): 6 s on 16 vCPUs (AMD EPYC).", "Together these used 2.7 vCPU-minutes."]}}